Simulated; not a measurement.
{"formula": "NiPdSe4", "space_group": "P2/m", "property": "band gap", "method": {"name": "HSE06, without phonons or spin–orbit coupling", "program": "dft", "known_error": "In our tests HSE06 closed several narrow gaps, of up to 0.3 eV, and an optical one of 0.75 eV. A zero can also be false where the real crystal has a lower symmetry."}, "notes": ["The calculation keeps the crystal's symmetry, so it could miss a gap that needs orbitals or charges to order, or atoms to pair."], "structure": {"cell": {"a": 4.921, "b": 3.64, "c": 6.351, "beta": 89.53}, "sites": [["Ni", "1a", 0, 0, 0], ["Pd", "1f", 0, 0.5, 0.5], ["Se", "2m", 0.2603, 0, 0.6799], ["Se", "2n", 0.2503, 0.5, 0.1526]], "relaxed_in": "r²SCAN+rVV10", "starting_structure": "a calculated one from the Alexandria database"}, "values": {"band_gap_eV": 0.0}, "ground_state": {"method": "r²SCAN+rVV10", "program": "dft", "energy_above_hull_meV_per_atom": 12, "band_gap_eV": 0.0, "magnetic_order": "none"}, "run_times": {"this_property": ["HSE06 single point with band energies (6 atoms, 144 k-points, bands at 8 k-points): 31 s on 16 vCPUs (AMD EPYC).", "HSE06 single point (6 atoms, 144 k-points): 18 s on 16 vCPUs (AMD EPYC).", "Together these used 13 vCPU-minutes."]}}